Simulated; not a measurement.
{"series": "Ions by the loss of Me from RuMeX, in the gas", "what_changes": "the ligand X", "about": "These values are gathered from the members' own records, and the series may have further members that aren't given here. A pair of members is compared in the methods that have both. The methods disagree on it if two put it in opposite orders, each by more than any stated margin, and it's otherwise too close to tell if one is within that margin. Signs are counted likewise. A percentage is null where the mean size is within the margin. Agreement between methods doesn't show that they're right.", "quantities": [{"quantity": "the threshold at 0 K of dissociative attachment, with the electron on what is lost, in eV", "methods_and_checks": ["A threshold is the least energy that an electron has to bring for the parts at rest, with no barrier or resonance calculated, and a negative one means that the step gives out energy. Single points in PySCF, in a triple-zeta basis with diffuse functions (quadruple zeta for CCSD(T)), on ωB97X-D3(BJ) structures, with a shared spin–orbit shift and, unless the value is vertical, zero-point energy. A member may never have been made. Each ion has the lowest form that any start reached. Other isomers weren't searched for, and may lie lower. Thresholds of attachment aren't checked against measurements."], "members": [{"member": "e⁻ + RuCpMe → RuCp + CH3⁻ (X = Cp)", "ωB97M-V": 2.83, "PBE0-D3(BJ)": 2.95, "r²SCAN-D4": 3.03, "B2GP-PLYP-D3(BJ)": 3.01, "CCSD(T)": 3.01}, {"member": "e⁻ + Ru(EtCp)Me → Ru(EtCp) + CH3⁻ (X = EtCp, ethylcyclopentadienyl)", "ωB97M-V": 2.91, "PBE0-D3(BJ)": 3.01, "r²SCAN-D4": 3.07, "B2GP-PLYP-D3(BJ)": 3.07}, {"member": "e⁻ + RuMe2 → RuMe + CH3⁻ (X = Me)", "ωB97M-V": 2.25, "PBE0-D3(BJ)": 2.36, "r²SCAN-D4": 2.43, "B2GP-PLYP-D3(BJ)": 2.34, "CCSD(T)": 2.27}, {"member": "e⁻ + RuMeF → RuF + CH3⁻ (X = F)", "ωB97M-V": 2.28, "PBE0-D3(BJ)": 2.6, "r²SCAN-D4": 2.68, "B2GP-PLYP-D3(BJ)": 2.52, "CCSD(T)": 2.6}, {"member": "e⁻ + RuMeCl → RuCl + CH3⁻ (X = Cl)", "note": "The triplet of RuMeCl lies too close to its quintet to be sure of its spin.", "ωB97M-V": 2.0, "PBE0-D3(BJ)": 2.3, "r²SCAN-D4": 2.42, "B2GP-PLYP-D3(BJ)": 2.21, "CCSD(T)": 2.29}], "agreement": {"margin": 0.05, "all methods": {"on_each_member's_sign": {"agree": 5, "disagree": 0}, "on_each_pair's_order": {"agree": 7, "disagree": 0, "too_close_to_tell": 3}}, "PBE0-D3(BJ) against ωB97M-V": {"on_each_member's_sign": {"agree": 5, "disagree": 0}, "on_each_pair's_order": {"agree": 9, "disagree": 0, "too_close_to_tell": 1}, "mean_difference": 0.19, "mean_absolute_difference_as_percent_of_the_mean_size": 7.7, "mean_absolute_difference_in_changes_between_members_as_percent_of_their_mean_size": 26.3}, "r²SCAN-D4 against ωB97M-V": {"on_each_member's_sign": {"agree": 5, "disagree": 0}, "on_each_pair's_order": {"agree": 7, "disagree": 0, "too_close_to_tell": 3}, "mean_difference": 0.272, "mean_absolute_difference_as_percent_of_the_mean_size": 11.1, "mean_absolute_difference_in_changes_between_members_as_percent_of_their_mean_size": 30.8}, "B2GP-PLYP-D3(BJ) against ωB97M-V": {"on_each_member's_sign": {"agree": 5, "disagree": 0}, "on_each_pair's_order": {"agree": 9, "disagree": 0, "too_close_to_tell": 1}, "mean_difference": 0.176, "mean_absolute_difference_as_percent_of_the_mean_size": 7.2, "mean_absolute_difference_in_changes_between_members_as_percent_of_their_mean_size": 14.6}, "CCSD(T) against ωB97M-V": {"on_each_member's_sign": {"agree": 4, "disagree": 0}, "on_each_pair's_order": {"agree": 4, "disagree": 0, "too_close_to_tell": 2}, "mean_difference": 0.203, "mean_absolute_difference_as_percent_of_the_mean_size": 8.7, "mean_absolute_difference_in_changes_between_members_as_percent_of_their_mean_size": 40.1}}}, {"quantity": "the threshold at 0 K of dissociative ionisation, in eV", "methods_and_checks": ["A threshold is the least energy that an electron has to bring for the parts at rest, with no barrier or resonance calculated, and a negative one means that the step gives out energy. Single points in PySCF, in a triple-zeta basis with diffuse functions (quadruple zeta for CCSD(T)), on ωB97X-D3(BJ) structures, with a shared spin–orbit shift and, unless the value is vertical, zero-point energy. A member may never have been made. Each ion has the lowest form that any start reached. Other isomers weren't searched for, and may lie lower. The check that follows covers only the members that are marked as within it. On 16 measured thresholds of dissociative ionisation (of halomethanes, three hydrides and three carbonyls), ωB97M-V is off by a mean of 0.25 eV (2.1%), which passes the limit of 3% that was set beforehand, as do its trends."], "members": [{"member": "e⁻ + RuCpMe → RuCp⁺ + CH3 + 2 e⁻ (X = Cp)", "ωB97M-V": 8.62, "PBE0-D3(BJ)": 8.61, "r²SCAN-D4": 8.64, "B2GP-PLYP-D3(BJ)": 8.56, "CCSD(T)": 8.72}, {"member": "e⁻ + Ru(EtCp)Me → Ru(EtCp)⁺ + CH3 + 2 e⁻ (X = EtCp, ethylcyclopentadienyl)", "ωB97M-V": 8.49, "PBE0-D3(BJ)": 8.44, "r²SCAN-D4": 8.46, "B2GP-PLYP-D3(BJ)": 8.41}, {"member": "e⁻ + RuMe2 → RuMe⁺ + CH3 + 2 e⁻ (X = Me)", "note": "The triplet of RuMe⁺ lies too close to its quintet to be sure of its spin.", "ωB97M-V": 9.81, "PBE0-D3(BJ)": 9.74, "r²SCAN-D4": 9.76, "B2GP-PLYP-D3(BJ)": 9.73, "CCSD(T)": 9.75}, {"member": "e⁻ + RuMeF → RuF⁺ + CH3 + 2 e⁻ (X = F)", "ωB97M-V": 10.65, "PBE0-D3(BJ)": 10.74, "r²SCAN-D4": 10.71, "B2GP-PLYP-D3(BJ)": 10.68, "CCSD(T)": 10.79}, {"member": "e⁻ + RuMeCl → RuCl⁺ + CH3 + 2 e⁻ (X = Cl)", "note": "The triplet of RuMeCl lies too close to its quintet to be sure of its spin.", "ωB97M-V": 10.36, "PBE0-D3(BJ)": 10.38, "r²SCAN-D4": 10.34, "B2GP-PLYP-D3(BJ)": 10.34, "CCSD(T)": 10.46}], "agreement": {"margin": 0.05, "all methods": {"on_each_member's_sign": {"agree": 5, "disagree": 0}, "on_each_pair's_order": {"agree": 10, "disagree": 0}}, "PBE0-D3(BJ) against ωB97M-V": {"on_each_member's_sign": {"agree": 5, "disagree": 0}, "on_each_pair's_order": {"agree": 10, "disagree": 0}, "mean_difference": -0.004, "mean_absolute_difference_as_percent_of_the_mean_size": 0.5, "mean_absolute_difference_in_changes_between_members_as_percent_of_their_mean_size": 6.4}, "r²SCAN-D4 against ωB97M-V": {"on_each_member's_sign": {"agree": 5, "disagree": 0}, "on_each_pair's_order": {"agree": 10, "disagree": 0}, "mean_difference": -0.004, "mean_absolute_difference_as_percent_of_the_mean_size": 0.4, "mean_absolute_difference_in_changes_between_members_as_percent_of_their_mean_size": 4.5}, "B2GP-PLYP-D3(BJ) against ωB97M-V": {"on_each_member's_sign": {"agree": 5, "disagree": 0}, "on_each_pair's_order": {"agree": 10, "disagree": 0}, "mean_difference": -0.042, "mean_absolute_difference_as_percent_of_the_mean_size": 0.6, "mean_absolute_difference_in_changes_between_members_as_percent_of_their_mean_size": 4.6}, "CCSD(T) against ωB97M-V": {"on_each_member's_sign": {"agree": 4, "disagree": 0}, "on_each_pair's_order": {"agree": 6, "disagree": 0}, "mean_difference": 0.07, "mean_absolute_difference_as_percent_of_the_mean_size": 1.0, "mean_absolute_difference_in_changes_between_members_as_percent_of_their_mean_size": 9.0}}}, {"quantity": "the threshold at 0 K of dissociative attachment, with the electron on what remains, in eV", "methods_and_checks": ["A threshold is the least energy that an electron has to bring for the parts at rest, with no barrier or resonance calculated, and a negative one means that the step gives out energy. Single points in PySCF, in a triple-zeta basis with diffuse functions (quadruple zeta for CCSD(T)), on ωB97X-D3(BJ) structures, with a shared spin–orbit shift and, unless the value is vertical, zero-point energy. A member may never have been made. Each ion has the lowest form that any start reached. Other isomers weren't searched for, and may lie lower. Thresholds of attachment aren't checked against measurements."], "members": [{"member": "e⁻ + RuCpMe → RuCp⁻ + CH3 (X = Cp)", "note": "The methods disagree on the spin of RuCp⁻: in CCSD(T) the triplet, at the neutral's structure, is 0.06 eV below the relaxed quintet that is given, in electronic energy. The methods disagree on the spin of RuCp⁻: the triplet is lower in B2GP-PLYP-D3(BJ), by up to 0.09 eV. The relaxed RuCp⁻ is taken as the quintet in every method.", "ωB97M-V": 2.4, "PBE0-D3(BJ)": 2.32, "r²SCAN-D4": 2.21, "B2GP-PLYP-D3(BJ)": 2.57, "CCSD(T)": 2.52}, {"member": "e⁻ + Ru(EtCp)Me → Ru(EtCp)⁻ + CH3 (X = EtCp, ethylcyclopentadienyl)", "note": "The methods disagree on the spin of Ru(EtCp)⁻: the quintet is lower in ωB97M-V, by up to 0.06 eV. The relaxed Ru(EtCp)⁻ is taken as the triplet in every method.", "ωB97M-V": 2.59, "PBE0-D3(BJ)": 2.42, "r²SCAN-D4": 2.28, "B2GP-PLYP-D3(BJ)": 2.52}, {"member": "e⁻ + RuMe2 → RuMe⁻ + CH3 (X = Me)", "note": "In ωB97M-V, RuMe⁻ is a mixture of spins (⟨S²⟩ is 2.24, against 2.00 for a pure triplet), and no energy is corrected for that.", "ωB97M-V": 1.61, "PBE0-D3(BJ)": 1.64, "r²SCAN-D4": 1.53, "B2GP-PLYP-D3(BJ)": 1.7, "CCSD(T)": 1.49}, {"member": "e⁻ + RuMeF → RuF⁻ + CH3 (X = F)", "ωB97M-V": 1.21, "PBE0-D3(BJ)": 1.28, "r²SCAN-D4": 1.1, "B2GP-PLYP-D3(BJ)": 1.15, "CCSD(T)": 1.08}, {"member": "e⁻ + RuMeCl → RuCl⁻ + CH3 (X = Cl)", "note": "The triplet of RuMeCl lies too close to its quintet to be sure of its spin.", "ωB97M-V": 0.82, "PBE0-D3(BJ)": 0.9, "r²SCAN-D4": 0.78, "B2GP-PLYP-D3(BJ)": 0.77, "CCSD(T)": 0.77}], "agreement": {"margin": 0.05, "all methods": {"on_each_member's_sign": {"agree": 5, "disagree": 0}, "on_each_pair's_order": {"agree": 9, "disagree": 0, "too_close_to_tell": 1}}, "PBE0-D3(BJ) against ωB97M-V": {"on_each_member's_sign": {"agree": 5, "disagree": 0}, "on_each_pair's_order": {"agree": 10, "disagree": 0}, "mean_difference": -0.014, "mean_absolute_difference_as_percent_of_the_mean_size": 5.0, "mean_absolute_difference_in_changes_between_members_as_percent_of_their_mean_size": 13.7}, "r²SCAN-D4 against ωB97M-V": {"on_each_member's_sign": {"agree": 5, "disagree": 0}, "on_each_pair's_order": {"agree": 10, "disagree": 0}, "mean_difference": -0.146, "mean_absolute_difference_as_percent_of_the_mean_size": 8.5, "mean_absolute_difference_in_changes_between_members_as_percent_of_their_mean_size": 13.7}, "B2GP-PLYP-D3(BJ) against ωB97M-V": {"on_each_member's_sign": {"agree": 5, "disagree": 0}, "on_each_pair's_order": {"agree": 9, "disagree": 0, "too_close_to_tell": 1}, "mean_difference": 0.016, "mean_absolute_difference_as_percent_of_the_mean_size": 5.1, "mean_absolute_difference_in_changes_between_members_as_percent_of_their_mean_size": 13.3}, "CCSD(T) against ωB97M-V": {"on_each_member's_sign": {"agree": 4, "disagree": 0}, "on_each_pair's_order": {"agree": 6, "disagree": 0}, "mean_difference": -0.045, "mean_absolute_difference_as_percent_of_the_mean_size": 7.0, "mean_absolute_difference_in_changes_between_members_as_percent_of_their_mean_size": 16.0}}}]}